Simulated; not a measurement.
{"formula": "Rb2BeGeSe4", "space_group": "Fddd", "property": "band gap", "method": {"name": "HSE06, without phonons or spin–orbit coupling, but for the values that name the coupling", "program": "dft", "known_error": "In our tests on 150 semiconductors to which it gave 1 to 4 eV, HSE06 missed the measured gap by 0.3 eV on average, and was up to about 1 eV too narrow in ionic ones."}, "notes": ["HSE06's band edges were sought on its k-mesh, at points where the ground state's bands lie at or near their edges, and where its own levels pointed to a narrower gap. So a place that symmetry doesn't fix is usually taken from those bands, and is only rough.", "Coordinates of k are in the reciprocal axes of the conventional cell."], "structure": {"origin_choice": 2, "cell": {"a": 5.843, "b": 13.455, "c": 24.11}, "sites": [["Rb", "16g", 0.125, 0.125, 0.3056], ["Be", "8a", 0.125, 0.125, 0.125], ["Ge", "8b", 0.125, 0.125, 0.625], ["Se", "32h", 0.1157, 0.2812, 0.4275]], "relaxed_in": "r²SCAN+rVV10", "starting_structure": "a calculated one from the Alexandria database"}, "values": {"band_gap_eV": 2.72, "gap_type": "indirect", "valence_top_at": "Γ", "conduction_bottom_at": "near k = (0.41, 0.78, 0.11)", "least_direct_gap_eV": 2.8, "least_direct_gap_at": "near k = (0.54, 0, 0.04)", "band_gap_with_spin_orbit_eV": 2.72}, "ground_state": {"method": "r²SCAN+rVV10", "program": "dft", "energy_above_hull_meV_per_atom": 29, "band_gap_eV": 2.07, "magnetic_order": "none"}, "notes_on_the_results": {"notes": ["Spin–orbit coupling doesn't change the gap in r²SCAN on this structure, and so is taken not to change HSE06's."]}, "run_times": {"this_property": ["HSE06 single point with band energies (16 atoms, 24 k-points, bands at 3 k-points): 26 s on 16 vCPUs (Intel Xeon).", "r²SCAN single point, 2 runs (16 atoms): 8 s (20 k-points) and 27 s (80 k-points) on 4 vCPUs (Intel Xeon).", "r²SCAN single point with band energies, 2 runs (16 atoms, 20 k-points): 9 s (bands at 31 k-points) and 18 s (bands at 64 k-points) on 16 vCPUs (Intel Xeon).", "r²SCAN single point with band energies (16 atoms, 20 k-points, bands at 21 k-points): 32 s on 4 vCPUs (Intel Xeon).", "r²SCAN+SOC single point with band energies (16 atoms, 20 k-points, with a search for the band edges over many further k-points): 28 s on 16 vCPUs (Intel Xeon).", "Together these used 26 vCPU-minutes.", "Of these, the runs added for a study of the band edges with spin–orbit coupling (methods run: r²SCAN, r²SCAN+SOC) used 19 vCPU-minutes.", "A calculation may also rest on runs that weren't added for it."]}}